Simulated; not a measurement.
{"material": "amorphous Ti₀.₅Zr₀.₅O₁.₄₅N₀.₃₆ on GaN", "family": "amorphous insulators on GaN and silicon carbide", "design": {"channel": "GaN", "host": "Zr", "guest": "Ti", "share": 0.5, "nitrogen": 0.2}, "what": "one cell of amorphous Ti₀.₅Zr₀.₅O₁.₄₅N₀.₃₆", "formula": "Ti19Zr19N14O55", "method": "Quenched from the melt with the learned potential PET-MAD, which also gave the vibrations, and relaxed with its cell in r²SCAN (our DFT code). The gap with vibrations is from one snapshot, so its difference from the gap at rest is noisy. A gap is at Γ. It passes over one filled level for every 20 anions, and up to as many empty ones that are spread over fewer than ten atoms. The optical permittivity is from r²SCAN in VASP.", "check_against_measurements": {"summary": "Barriers for holes were compared with 18 photoemission values from three groups, mostly of simple oxides on GaN. A change of insulator within one group's values was 0.63 eV off, against 1.03 eV for predicting no change, but among the metal oxides alone it was hardly better than predicting no change. Barriers for electrons failed the same check (1.6 eV off, no better than no change), and oxynitrides, the interface's own dipole and the other properties are unchecked.", "properties": {"barrier for holes": {"bar": "missed, with an error in a change of 0.63 eV, where 0.5 was allowed and predicting no change gives 1.03", "least_change_taken_as_resolved": "0.65 eV"}}, "failed": {"barrier for electrons": "an error in a change of 1.63 eV, against a bar of 0.50 and 1.60 for predicting no change"}}, "known_limit": "Against 12 measured cases on GaN and SiC, ten of this method's conduction edges were within about 0.8 eV, as often high as low. MgO's was about 3 eV too low, and that of an oxide of Al and Ti 1.5 eV too high. So a change in the barrier for electrons between insulators was no better than predicting none.", "caveats": ["By our own rule, a cell is partly crystallised if its cations' strongest Bragg peak is over half a perfect crystal's. Glassy ones have 0.15 to 0.4 of it, and some lie between.", "The hybrid's gaps of these glasses can miss those of real films by about 2 eV either way. Silica's is 9.9 eV against a measured 8.9 (Afanas'ev and Stesmans, 2000), and MgO's barriers on GaN are 2.3 eV for holes and 0.1 for electrons, against a measured 1.2 and 2.8 (Supardan and colleagues, 2019)."], "quench_ps": 14.7, "partly_crystallised": false, "density_g_cm3": 4.672, "optical_permittivity_zz": 5.713, "gap_ev": {"r2scan": 2.942, "hse06": 3.923, "dielectric_dependent_pbe0": 4.047, "dielectric_dependent_pbe0_with_vibrations": 3.946}, "cations": {"Ti": {"anions_around": 5.316, "median_bond_angstrom": 1.932}, "Zr": {"anions_around": 6.684, "median_bond_angstrom": 2.159}}, "largest_force_left_ev_angstrom": 0.057, "structure_from_learned_potential": {"lattice_angstrom": [[10.97, 0.0, 0.0], [0.0, 10.97, 0.0], [0.0, 0.0, 10.97]], "sites_fractional": [["Ti", 0.7972, 0.4197, 0.9534], ["O", 0.5003, 0.2312, 0.9565], ["O", 0.1032, 0.438, 0.1273], ["Ti", 0.0685, 0.3336, 0.698], ["O", 0.446, 0.4147, 0.13], ["O", 0.8847, 0.376, 0.2788], ["O", 0.8149, 0.5824, 0.8661], ["Zr", 0.2744, 0.3662, 0.1952], ["O", 0.2676, 0.5857, 0.5484], ["O", 0.1399, 0.741, 0.248], ["O", 0.9453, 0.9219, 0.6009], ["O", 0.4714, 0.8645, 0.1003], ["O", 0.0453, 0.7183, 0.7382], ["N", 0.4081, 0.0492, 0.5465], ["Zr", 0.3052, 0.9265, 0.4408], ["Ti", 0.2352, 0.9917, 0.9036], ["Zr", 0.9187, 0.8267, 0.4281], ["O", 0.3395, 0.7458, 0.3699], ["Ti", 0.6098, 0.403, 0.7045], ["Zr", 0.0713, 0.915, 0.1562], ["O", 0.4542, 0.9382, 0.3204], ["Ti", 0.9915, 0.3096, 0.1721], ["Zr", 0.4426, 0.9453, 0.715], ["Zr", 0.1093, 0.8609, 0.6553], ["O", 0.3341, 0.8549, 0.8581], ["O", 0.3876, 0.2987, 0.5124], ["O", 0.655, 0.321, 0.5631], ["Zr", 0.0321, 0.6146, 0.1678], ["N", 0.2964, 0.6135, 0.8381], ["O", 0.3814, 0.214, 0.2146], ["O", 0.5022, 0.7483, 0.7111], ["N", 0.8786, 0.6618, 0.5353], ["Ti", 0.3424, 0.2313, 0.8931], ["Ti", 0.3666, 0.642, 0.6895], ["O", 0.7143, 0.1064, 0.9985], ["Zr", 0.7863, 0.7457, 0.1144], ["O", 0.7377, 0.1677, 0.2359], ["N", 0.6281, 0.6261, 0.1767], ["N", 0.6186, 0.0501, 0.6593], ["Zr", 0.5639, 0.2552, 0.1421], ["Ti", 0.7715, 0.9561, 0.6389], ["O", 0.2319, 0.3114, 0.748], ["Ti", 0.9602, 0.072, 0.8614], ["Ti", 0.1889, 0.5059, 0.911], ["Zr", 0.3566, 0.0294, 0.1572], ["Zr", 0.6538, 0.6902, 0.8163], ["O", 0.5545, 0.5516, 0.8878], ["Ti", 0.5314, 0.5335, 0.053], ["N", 0.7563, 0.4993, 0.4069], ["O", 0.5411, 0.9917, 0.8777], ["Zr", 0.2734, 0.1794, 0.6112], ["Zr", 0.7491, 0.2834, 0.3992], ["Ti", 0.6089, 0.9424, 0.0237], ["O", 0.1122, 0.2555, 0.5513], ["Zr", 0.6417, 0.9849, 0.3215], ["O", 0.6126, 0.1435, 0.4163], ["O", 0.513, 0.5641, 0.4379], ["O", 0.0619, 0.5508, 0.352], ["O", 0.8592, 0.5538, 0.1085], ["O", 0.2729, 0.3747, 0.9779], ["N", 0.7499, 0.9279, 0.1712], ["O", 0.9577, 0.4435, 0.5976], ["N", 0.3208, 0.0849, 0.776], ["O", 0.3005, 0.835, 0.6191], ["N", 0.2744, 0.1245, 0.0062], ["O", 0.6205, 0.3637, 0.2843], ["N", 0.6813, 0.7968, 0.9666], ["O", 0.9753, 0.1447, 0.2084], ["O", 0.8134, 0.0459, 0.7854], ["Zr", 0.0547, 0.1357, 0.393], ["N", 0.2291, 0.8888, 0.0571], ["O", 0.1564, 0.6364, 0.0178], ["Zr", 0.675, 0.6403, 0.4929], ["O", 0.5446, 0.0659, 0.1533], ["O", 0.221, 0.0055, 0.284], ["O", 0.1114, 0.7793, 0.4794], ["O", 0.9989, 0.956, 0.33], ["O", 0.9053, 0.3077, 0.0256], ["O", 0.8948, 0.1859, 0.4527], ["O", 0.5047, 0.2564, 0.7252], ["O", 0.2965, 0.4903, 0.3339], ["O", 0.4496, 0.4977, 0.6582], ["O", 0.1673, 0.0323, 0.5253], ["O", 0.6213, 0.7842, 0.3701], ["O", 0.1375, 0.2712, 0.2877], ["Ti", 0.8287, 0.0774, 0.1201], ["Ti", 0.9201, 0.5241, 0.4483], ["O", 0.766, 0.9401, 0.4611], ["N", 0.9692, 0.0202, 0.0186], ["O", 1.0, 0.2224, 0.7912], ["N", 0.7197, 0.3377, 0.8192], ["Ti", 0.1952, 0.6537, 0.394], ["O", 0.6876, 0.5595, 0.664], ["Ti", 0.2984, 0.7409, 0.9879], ["Ti", 0.7298, 0.4885, 0.2192], ["Zr", 0.4818, 0.7442, 0.2503], ["Ti", 0.3873, 0.4693, 0.4863], ["N", 0.6706, 0.4095, 0.0647], ["O", 0.9682, 0.7764, 0.0817], ["O", 0.7343, 0.8062, 0.6852], ["O", 0.0916, 0.9781, 0.8042], ["Ti", 0.5374, 0.1699, 0.5641], ["O", 0.3963, 0.6486, 0.095], ["O", 0.0521, 0.4759, 0.8103], ["Zr", 0.922, 0.5911, 0.7148], ["Zr", 0.6414, 0.1567, 0.8293], ["O", 0.879, 0.7095, 0.2905]]}, "structure_after_r2scan": {"lattice_angstrom": [[11.217, 0.2, -0.19], [0.2, 10.763, 0.101], [-0.19, 0.101, 10.956]], "sites_fractional": [["Ti", 0.7936, 0.4175, 0.9532], ["O", 0.4972, 0.2357, 0.9538], ["O", 0.0987, 0.4334, 0.1248], ["Ti", 0.0664, 0.3401, 0.6946], ["O", 0.4443, 0.4163, 0.1294], ["O", 0.8843, 0.3709, 0.2782], ["O", 0.815, 0.5784, 0.867], ["Zr", 0.2732, 0.3641, 0.1906], ["O", 0.2739, 0.585, 0.5439], ["O", 0.1385, 0.7366, 0.2423], ["O", 0.9451, 0.9278, 0.5956], ["O", 0.4802, 0.864, 0.1117], ["O", 0.038, 0.7226, 0.7337], ["N", 0.4074, 0.0516, 0.5506], ["Zr", 0.3069, 0.9264, 0.442], ["Ti", 0.2402, 0.9936, 0.9012], ["Zr", 0.907, 0.8341, 0.4245], ["O", 0.3306, 0.7488, 0.3694], ["Ti", 0.6126, 0.402, 0.6994], ["Zr", 0.0736, 0.9126, 0.1548], ["O", 0.4531, 0.9364, 0.3288], ["Ti", 0.9902, 0.308, 0.1718], ["Zr", 0.4431, 0.9455, 0.7191], ["Zr", 0.1076, 0.8619, 0.6518], ["O", 0.3402, 0.8562, 0.8622], ["O", 0.3881, 0.3053, 0.51], ["O", 0.6596, 0.3178, 0.5641], ["Zr", 0.0318, 0.6095, 0.165], ["N", 0.2963, 0.6161, 0.8266], ["O", 0.3808, 0.2117, 0.2179], ["O", 0.5091, 0.7552, 0.7071], ["N", 0.8626, 0.6719, 0.5293], ["Ti", 0.3409, 0.2345, 0.8937], ["Ti", 0.37, 0.6506, 0.684], ["O", 0.7085, 0.1014, 0.0054], ["Zr", 0.7867, 0.741, 0.1199], ["O", 0.7377, 0.1608, 0.2417], ["N", 0.6298, 0.6222, 0.179], ["N", 0.6179, 0.0415, 0.6646], ["Zr", 0.5607, 0.257, 0.1434], ["Ti", 0.7752, 0.9545, 0.6467], ["O", 0.231, 0.3234, 0.7443], ["Ti", 0.9631, 0.0733, 0.8611], ["Ti", 0.189, 0.5097, 0.8969], ["Zr", 0.3572, 0.026, 0.162], ["Zr", 0.6564, 0.6917, 0.8211], ["O", 0.5534, 0.5598, 0.8906], ["Ti", 0.5325, 0.5355, 0.0548], ["N", 0.7578, 0.4945, 0.4077], ["O", 0.5365, 0.9959, 0.8828], ["Zr", 0.2748, 0.1894, 0.6082], ["Zr", 0.7517, 0.2778, 0.4047], ["Ti", 0.6048, 0.9413, 0.0308], ["O", 0.1124, 0.2599, 0.5486], ["Zr", 0.6358, 0.984, 0.3227], ["O", 0.6107, 0.1445, 0.4188], ["O", 0.5077, 0.5767, 0.4121], ["O", 0.0674, 0.5429, 0.353], ["O", 0.8581, 0.5496, 0.1089], ["O", 0.2699, 0.3786, 0.9787], ["N", 0.753, 0.9223, 0.183], ["O", 0.959, 0.4558, 0.5929], ["N", 0.3183, 0.0913, 0.7757], ["O", 0.3002, 0.8297, 0.6206], ["N", 0.2784, 0.1252, 0.0062], ["O", 0.6239, 0.3613, 0.2841], ["N", 0.6808, 0.7966, 0.9728], ["O", 0.9728, 0.1417, 0.2101], ["O", 0.8158, 0.0547, 0.7856], ["Zr", 0.0564, 0.1339, 0.3925], ["N", 0.2298, 0.8876, 0.057], ["O", 0.1599, 0.6331, 0.0112], ["Zr", 0.6692, 0.6315, 0.4916], ["O", 0.5428, 0.0666, 0.1588], ["O", 0.2208, 0.0033, 0.2823], ["O", 0.1012, 0.7706, 0.4812], ["O", 0.0027, 0.9493, 0.3277], ["O", 0.9041, 0.3035, 0.0226], ["O", 0.8993, 0.1789, 0.455], ["O", 0.5103, 0.2582, 0.7195], ["O", 0.2963, 0.4898, 0.3274], ["O", 0.464, 0.5086, 0.6435], ["O", 0.17, 0.0311, 0.5253], ["O", 0.6273, 0.7826, 0.3693], ["O", 0.1384, 0.2654, 0.2837], ["Ti", 0.8258, 0.0718, 0.1269], ["Ti", 0.9163, 0.5398, 0.4375], ["O", 0.7591, 0.942, 0.469], ["N", 0.9628, 0.0215, 0.0192], ["O", 0.0055, 0.2262, 0.79], ["N", 0.717, 0.3346, 0.8221], ["Ti", 0.1872, 0.6535, 0.3932], ["O", 0.6927, 0.5605, 0.6667], ["Ti", 0.2944, 0.7378, 0.9875], ["Ti", 0.7315, 0.4803, 0.2164], ["Zr", 0.4799, 0.7332, 0.2645], ["Ti", 0.3906, 0.4756, 0.4766], ["N", 0.6691, 0.4057, 0.0648], ["O", 0.963, 0.7749, 0.0834], ["O", 0.7617, 0.8019, 0.7094], ["O", 0.094, 0.9757, 0.8071], ["Ti", 0.5371, 0.167, 0.5645], ["O", 0.3972, 0.6529, 0.0975], ["O", 0.0486, 0.4811, 0.8063], ["Zr", 0.9122, 0.602, 0.7109], ["Zr", 0.6398, 0.1531, 0.8324], ["O", 0.8919, 0.692, 0.2962]]}, "run_times": ["r²SCAN and HSE06 on the channel's crystal in our DFT code (4 atoms): 11 s on 16 vCPUs (Intel Xeon).", "melt, quench and vibrations of the glass with PET-MAD, 6 runs (107 atoms): 2,692 to 2,924 s each on 4 vCPUs (AMD EPYC).", "r²SCAN relaxation of the glass in our DFT code, 6 runs (107 atoms): 212 to 533 s each on 16 vCPUs (AMD EPYC, Intel Xeon).", "levels of the glass in our DFT code, once with HSE06 and twice with dielectric-dependent PBE0, 6 runs (107 atoms): 325 to 610 s each on 16 vCPUs (AMD EPYC, Intel Xeon).", "melt and quench of the insulator on the channel with PET-MAD, 10 runs (289 atoms): 1,182 to 1,718 s each on 16 vCPUs (AMD EPYC).", "r²SCAN relaxation of the stack in our DFT code, 10 runs (379 atoms): 376 to 1,100 s each on 16 vCPUs (AMD EPYC, Intel Xeon)."]}